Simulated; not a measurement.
{"formula": "V(CO3)2", "space_group": "P2_1/c", "property": "surface energy and band edges", "of": {"face": "(1 0 -4)", "termination": "O, with O at 0.36 Å and O at 0.57 Å beneath it as cut"}, "method": {"name": "r²SCAN+U (U = 1 eV on V) on a slab", "program": "dft", "known_error": "Magnets with a gap are untested, and on ten faces of other crystals ionisation energies were on average 0.8 eV too low in r²SCAN and 0.4 eV off in HSE06, and up to 1.7 and 1.1 too low. No slab in those tests had a U."}, "notes": ["The slab was started in the crystal's magnetic order, and no other was tried at the face.", "The band edges are the crystal's own, and leave out the face's states in the gap.", "The moments are sizes, for each element's outermost atoms, however deep those lie. Each is within a sphere whose radius is about 0.4 of its atom's shortest bond, so a change in that bond at the face changes the value by that alone.", "The cut breaks 4.7 C–O (1.28 Å) and 4.7 V–O (1.98 Å) bonds per nm², for the two new faces together.", "The slab is bare and stoichiometric. A learned potential (PET-OMat) chose its cut and starting positions, from which r²SCAN+U relaxed it, with its middle held. A reconstruction may have been missed.", "The remaining notes are on the crystal's structure and ground state.", "r²SCAN+U can choose the wrong magnetic order, or give one to a crystal that really has none.", "A U can give moments to a compound with one d electron that really has none, as it does the metal SrVO₃, and VO₂, whose ions really pair."], "caution": "Some of these results are doubtful; see the notes after them.", "structure": {"cell": {"a": 4.556, "b": 5.454, "c": 9.163, "beta": 120.24}, "sites": [["V", "2a", 0, 0, 0], ["C", "4e", 0.331, 0.2306, 0.8251], ["O", "4e", 0.0717, 0.1941, 0.8376], ["O", "4e", 0.3093, 0.2043, 0.1863], ["O", "4e", 0.3654, 0.7021, 0.5449]], "relaxed_in": "r²SCAN+U (U = 1 eV on V)", "starting_structure": "a calculated one from the Alexandria database", "slab": {"atoms": 162, "thickness_A": 20.6, "surface_cell": {"a": 5.45, "b": 15.74, "gamma": 90.0}}}, "values": {"surface_energy_J_per_m2": 0.41, "ionisation_energy_eV": 8.05, "electron_affinity_eV": 6.94, "gap_at_face_eV": 0.71, "filled_surface_states_above_valence_top_eV": 0.4, "tensile_surface_stress_averaged_over_directions_N_per_m": -0.5, "outer_atoms_move_out_from_slab_middle_A": {"O": -0.63}, "moment_within_spheres_of_topmost_atoms_μB": {"V": 0.01}, "their_moment_within_spheres_in_the_crystal_μB": {"V": 0.83}}, "ground_state": {"method": "r²SCAN+U", "program": "dft", "energy_above_hull_meV_per_atom": 53, "magnetic_order": "ferromagnetic"}, "notes_on_the_results": {"notes": ["Relaxing moves O atoms by up to 2.5 Å, so the values are of a face that has rearranged, and may no longer end as it was cut.", "A calculation of the band edges in HSE06 failed.", "In the slab's middle, the orbitals that have a U started from the crystal's own filling. Near its faces they went on from a thinner slab's, which had started from that too. The free atoms were slightly shaken. Some or all of the outer V ions ended in another filling than the crystal's. The outer ions' other fillings weren't searched, and one may lie lower."]}, "run_times": {"this_property": ["The learned potential PET-OMat, first guess at the structure, which DFT may not use (18 atoms): 10 s on 4 vCPUs (AMD EPYC).", "The learned potential PET-OMat, screening and relaxations of candidate slabs, 4 runs: from 3.0 min (at most 96 atoms, 1 face) to 12 min (at most 96 atoms, 13 faces) on 16 vCPUs (AMD EPYC), summing to 25 min.", "r²SCAN+U relaxation in a fixed cell, 10 runs (spin-polarised): from 38 s (18 atoms, 80 k-points, 7 steps) to 44 min (162 atoms, 10 k-points, cell with vacuum, 14 steps) on 16 vCPUs (Intel Xeon), summing to 83 min.", "r²SCAN+U single point, 13 runs (spin-polarised): from 9 s (18 atoms, 80 k-points) to 11 min (162 atoms, 12 k-points, cell with vacuum) on 16 vCPUs (Intel Xeon), summing to 25 min.", "r²SCAN+U single point (18 atoms, 72 k-points, spin-polarised): 41 s on 4 vCPUs (Intel Xeon).", "r²SCAN+U single point with band energies, 2 runs (spin-polarised, cell with vacuum): 3.2 min (54 atoms, 42 k-points, bands at 38 k-points) and 25 min (162 atoms, 12 k-points, bands at 22 k-points) on 16 vCPUs (Intel Xeon).", "r²SCAN+U single point with band energies (18 atoms, 40 k-points, bands at 1 k-point, spin-polarised): 24 s on 4 vCPUs (Intel Xeon).", "HSE06 single point with band energies (18 atoms, 40 k-points, bands at 2 k-points, spin-polarised): 60 s on 16 vCPUs (Intel Xeon).", "HSE06 single point, unfinished (108 atoms, 6 k-points, spin-polarised, cell with vacuum): 6.3 h on 32 vCPUs (Intel Xeon).", "HSE06 single point (36 atoms, 12 k-points, spin-polarised, cell with vacuum): 15 min on 16 vCPUs (Intel Xeon).", "Together these used 248 vCPU-hours.", "These runs were for 3 cuts of its faces together."]}}